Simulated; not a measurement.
{"formula": "Ca4Sb2O", "space_group": "I4/mmm", "property": "point defect", "of": {"defect": "Ca vacancy", "site": ["Ca", "4c", 0, 0.5, 0]}, "method": {"name": "HSE06 supercell at one k-point, with the atoms held where r²SCAN+rVV10 left them after a search in PBEsol, and corrected for its size", "program": "VASP 6.6.1, with our DFT code for the band gap and the permittivities, and pydefect 0.10.1 for the correction"}, "notes": ["Charges from +4 to −2 were calculated, in a supercell of 49 atoms whose images lie 10.4 Å apart. There, at one mean-value k-point, away from Γ, VASP relaxed 31 defect structures with PBEsol, and then, with r²SCAN+rVV10, the best at each charge that the defect held. A relaxation stops, often at its first step in the second functional, once it is predicted to gain under 4 meV more in the first or 8 meV in the second, and that gain is counted. One that runs out of steps may have up to 50 meV left. The size correction (after Kumagai and Oba) uses a static permittivity of 17 to 33 by axis. Of two sites it is on the one that is lowest at a charge of −2, by 0.36 eV in PBEsol. Its other charges were started only there, and on another site its levels may differ.", "At a charge of 0 or above, the vacancy's holes can bond the anions around it in many ways. So further starting structures brought those anions together, or moved one towards the empty site. The most promising new structures, if any, were also relaxed in r²SCAN+rVV10, and count where it finds them clearly lower. A still lower one isn't ruled out.", "A shallow level's depth isn't the hybrid's own, since the model takes its mass and permittivity from the study in r²SCAN.", "The remaining notes are on the crystal's structure and ground state.", "The gap in r²SCAN+rVV10 is typically 20 to 30% too narrow, by our tests.", "With spin–orbit coupling a gap in r²SCAN+rVV10 is usually too narrow, so it needn't be nearer the real one than the gap without."], "caution": "Some of these results are doubtful; see the notes after them.", "structure": {"cell": {"a": 4.668, "c": 16.212}, "sites": [["Ca", "4c", 0, 0.5, 0], ["Ca", "4e", 0, 0, 0.1651], ["Sb", "4e", 0, 0, 0.3607], ["O", "2a", 0, 0, 0]], "relaxed_in": "r²SCAN+rVV10", "starting_structure": "a measured one from the Crystallography Open Database"}, "values": {"host_band_gap_eV": 1.54, "stable_charges": [0, -1, -2], "transition_levels": [{"charges": "0/-1", "above_valence_band_eV": 0.01, "below_conduction_band_eV": 1.53, "kind": "shallow acceptor"}, {"charges": "-1/-2", "above_valence_band_eV": 0.05, "below_conduction_band_eV": 1.49, "kind": "shallow acceptor"}]}, "ground_state": {"method": "r²SCAN+rVV10", "program": "our DFT code", "energy_above_hull_meV_per_atom": 0, "magnetic_order": "none"}, "notes_on_the_results": {"notes": ["VASP then ran HSE06 on two of the defect's structures and on the perfect cell, with the atoms held. Those are the states that were stable in r²SCAN or might become so, and the hybrid hasn't tested any other charge. The valence-band top is the perfect cell's highest level, moved by r²SCAN's step from its k-point to the true top, and the gap of 1.5 eV is HSE06's by our DFT code. These values leave out spin–orbit coupling, which narrows the ground state's gap by 0.18 eV.", "As the Fermi level rises through the gap, the defect's charge goes from 0 to −1, then −2. (0/−1) is shallow: no deeper state of its hole was found, and a hydrogen-like model with a calculated band mass of 0.44 free-electron masses binds it by roughly 0.013 eV. (−1/−2) is shallow: no deeper state of its hole was found, and a hydrogen-like model with a calculated band mass of 0.44 free-electron masses binds it by roughly 0.052 eV. No positive state was found to be stable in the gap.", "Counting from the valence-band top, the study from r²SCAN+rVV10's energies, in the same gap, has (0/−1) shallow, about 0.013 eV from the valence-band top by a hydrogen-like model; (−1/−2) shallow, about 0.052 eV from the valence-band top by a hydrogen-like model.", "At a charge of −2, its 2 nearest O (at first 2.33 Å away) move about 0.1 Å outwards.", "In HSE06 some of the charge is in a band at a charge of −1, so that state is left out.", "These further numbers aren't settled. A state at a charge of −1 isn't counted, since some of the charge is in a band. If it is counted, then by HSE06's own states, at −1 and −2, (−1/−2) lies 0.08 eV above the valence-band top. The energy of so spread a hole depends on the cell. At its one k-point, the perfect crystal's highest filled level lies 0.24 eV below the valence-band top, and the hole gains up to 0.11 eV by exchange with itself."], "on_the_method": {"known_error": "This sort of defect wasn't checked systematically, but donors' levels deeper than 0.1 eV were 0.3 eV from measured ones on average, and anion vacancies' 0.5 eV."}}, "run_times": {"this_property": ["Our DFT code, r²SCAN single point, 2 runs (7 atoms): 6 s (75 k-points) and 7 s (243 k-points) on 4 vCPUs (Intel Xeon Platinum 8488C).", "Our DFT code, r²SCAN single point with band energies, 5 runs (7 atoms, 75 k-points): from 4 s (bands at 5 k-points) to 8 s (bands at 55 k-points) on 4 vCPUs, summing to 29 s.", "Our DFT code, HSE06 single point with band energies (7 atoms, 147 k-points, bands at 2 k-points): 58 s on 16 vCPUs (AMD EPYC).", "Our DFT code, r²SCAN single point with band energies (7 atoms, 147 k-points, bands at 4 k-points): 7 s on 4 vCPUs (AMD EPYC).", "Our DFT code, r²SCAN DFPT Γ-point phonons, permittivity and Born charges with their ground state (7 atoms, 100 k-points, 600-point k-mesh for the density and further k-points of its own for the field's response): 37 s on 16 vCPUs (AMD EPYC).", "pydefect, finite-size charge corrections, 30 runs: 2 to 4 s each on 4 vCPUs, summing to 70 s.", "Its runs, timed or not, include those on the perfect crystal, and the semilocal search for the defect's structures."]}}